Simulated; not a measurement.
{"material": "amorphous As₅₀S₅₀", "family": "infrared chalcogenide glasses", "design": {"base": "S", "second": "As", "second_percent": 50, "third": null, "third_percent": 0, "fourth": null, "fourth_percent": 0}, "nominal_atomic_percent": {"As": 50.0, "S": 50.0}, "method": "One cell of this glass, which learned potentials quenched from the melt and DFT then relaxed. One cell's values scatter about the glass's. The melts were cooled under a load, which was chosen to bring six trial glasses near their measured densities. So fast a quench leaves more disorder than a real glass has, and the composition may really crystallise or unmix. VASP then calculated the cells in r²SCAN+rVV10 at one k-point, without spin. A cell counts as relaxed if no force is over 0.15 eV/Å. A learned potential proposes how the ions follow a strain or a field, and directions in which it slides are pinned. That can leave one cell's modulus a fifth too high. The moduli are Voigt's averages, an upper bound. Neighbours are counted within 0.4 Å of the sum of their covalent radii but not across four-membered rings, and their means are over the atoms. The mean bond length averages each kind of bond's median. The formation energy is from the elements' crystals and molecules, whose runs had their own cutoff and k-meshes, with no correction. The electrons' responses are plain r²SCAN's. The spectrum is of independent electrons on a finer mesh, with the empty bands raised by HSE06's shift. Tauc's line is fitted where α is 100,000 to 400,000 per cm. The index is at 1550 nm, from that spectrum alone. The index leaves out the defects' absorption, below the Tauc gap or under 0.25 eV in r²SCAN. A nearly gapless cell's index can be a fifth from the others'.", "check_against_measurements": {"summary": "Against measurements on chalcogenide films and glasses, this method's mean error, and its root-mean-square error in a change, were: density 3% low and 4% (32 cases, and 1 with no value); Young's modulus 14% low and 20% (32 cases); index 7% high and 11% (18 cases); dielectric constant κ 4% high and 24% (8 cases, and 2 with no value); Tauc gap 22% low and 29% (27 cases). Over amorphous materials of all sorts, they were 1% high and 2% for 50 bond lengths, and 1% high and 13% for 53 coordination numbers. Between like materials the Tauc gap did no better than predicting no change. There were too few cases to judge dielectric constant κ. No formation energy or thermal conductivity was compared.", "properties": {"density": {"bar": "met", "least_change_taken_as_resolved": "10%"}, "Young's modulus": {"bar": "missed, with an error in a change of 20%, against a bar of 13% and 44% for predicting no change", "least_change_taken_as_resolved": "22%"}, "refractive index": {"bar": "missed, with an error in a change of 11%, against a bar of 3.5% and 22% for predicting no change", "least_change_taken_as_resolved": "13%"}, "mean bond length": {"bar": "missed, with an error in a change of 2.7% among films, against a bar of 2% and 22% for predicting no change", "least_change_taken_as_resolved": "4%"}, "mean coordination number": {"bar": "missed, with an error in a change of 13% (15% among films), against a bar of 10% and 69% for predicting no change", "least_change_taken_as_resolved": "17%"}}, "failed": {"Tauc gap, between like materials": "an error in a change of 29%, against a bar of 9% and 24% for predicting no change"}}, "atoms_in_the_cell": {"As": 50, "S": 50}, "density_g_per_cm3": 3.317, "youngs_modulus_gpa": 14.253, "mean_coordination": 2.5, "mean_bond_length_angstrom": 2.323, "formation_energy_ev_per_atom": -0.036, "static_dielectric_constant": 8.322, "refractive_index": 2.559, "tauc_gap_ev": 1.825, "bulk_modulus_gpa": 12.095, "shear_modulus_gpa": 5.467, "electronic_dielectric_constant": 6.33, "hse06_gap_between_levels_at_gamma_ev": 2.034, "failures": [], "structure_from_the_learned_potential": {"cubic_cell_side_angstrom": 13.794, "positions_angstrom": {"As": [[6.907, 11.556, 8.801], [13.718, 4.553, 1.321], [7.474, 7.142, 2.759], [3.928, 1.942, 4.547], [1.747, 13.355, 12.223], [11.584, 4.276, 10.782], [6.987, 11.557, 6.332], [5.325, 8.955, 7.967], [0.259, 8.878, 12.407], [5.714, 8.974, 11.562], [0.558, 13.357, 7.995], [7.771, 1.043, 7.088], [1.963, 2.45, 5.996], [1.404, 7.136, 3.336], [3.246, 9.898, 8.927], [8.041, 4.672, 9.667], [6.668, 9.966, 0.802], [1.82, 10.266, 3.711], [4.308, 4.235, 3.717], [12.416, 9.762, 9.723], [4.68, 10.678, 6.238], [9.515, 2.92, 10.602], [9.188, 10.754, 11.31], [4.517, 3.728, 11.636], [4.622, 4.345, 9.173], [7.559, 0.069, 9.361], [13.071, 10.096, 6.239], [10.739, 4.724, 13.109], [12.421, 1.167, 8.556], [4.687, 8.613, 0.046], [10.266, 6.22, 4.834], [5.567, 6.852, 5.34], [0.661, 5.608, 12.371], [9.065, 13.303, 4.415], [11.352, 12.832, 3.662], [10.747, 6.176, 9.396], [11.158, 13.173, 1.223], [8.65, 13.335, 12.935], [1.599, 2.579, 9.066], [11.428, 2.726, 3.177], [4.526, 12.298, 2.45], [8.503, 1.934, 4.051], [2.006, 11.264, 13.677], [4.548, 1.65, 1.189], [5.237, 0.781, 9.98], [13.483, 5.208, 5.628], [12.783, 1.299, 11.051], [6.089, 5.638, 12.248], [8.146, 8.799, 4.528], [0.711, 12.595, 1.55]], "S": [[9.111, 3.154, 12.807], [4.326, 7.087, 7.214], [5.941, 10.574, 2.895], [13.13, 8.557, 7.932], [6.048, 0.134, 2.061], [8.929, 10.554, 9.081], [1.864, 4.453, 0.138], [7.251, 11.847, 11.913], [0.913, 2.452, 11.235], [10.295, 12.765, 11.478], [2.821, 1.468, 2.659], [9.541, 13.505, 6.615], [12.687, 11.508, 0.747], [5.104, 6.97, 10.717], [8.323, 8.51, 1.165], [12.637, 0.867, 3.708], [3.955, 10.295, 11.05], [13.183, 6.52, 0.291], [12.158, 8.068, 11.253], [4.933, 2.296, 8.282], [0.938, 0.654, 0.236], [5.861, 4.6, 5.329], [1.323, 6.752, 5.568], [4.109, 12.052, 0.21], [0.657, 10.22, 10.643], [12.584, 12.028, 7.38], [7.601, 7.373, 6.229], [3.231, 8.478, 3.486], [6.174, 13.626, 6.031], [9.138, 5.672, 2.927], [6.148, 2.171, 11.535], [1.499, 10.375, 5.975], [5.091, 6.436, 0.352], [9.261, 11.995, 0.887], [0.091, 8.988, 3.035], [13.403, 3.122, 8.125], [8.873, 6.525, 10.646], [3.869, 11.883, 7.984], [2.348, 4.69, 9.077], [1.927, 7.423, 11.916], [13.587, 12.97, 11.16], [9.597, 1.964, 2.058], [0.633, 3.497, 4.445], [5.615, 3.496, 1.997], [10.224, 2.933, 5.122], [9.52, 4.827, 7.966], [12.29, 5.946, 3.825], [10.335, 8.476, 4.548], [1.322, 0.29, 5.928], [12.273, 3.214, 0.136]]}}, "structure_relaxed_by_dft": {"cubic_cell_side_angstrom": 13.886, "positions_angstrom": {"As": [[6.992, 11.692, 8.984], [13.844, 4.513, 1.312], [7.474, 7.192, 2.788], [3.948, 1.996, 4.555], [1.689, 13.351, 12.334], [11.58, 4.266, 10.867], [7.139, 11.641, 6.493], [5.42, 8.984, 8.001], [0.15, 8.805, 12.409], [5.744, 9.013, 11.655], [0.624, 13.454, 8.019], [7.752, 1.082, 7.12], [2.0, 2.545, 6.028], [1.392, 7.054, 3.411], [3.311, 9.915, 8.97], [8.085, 4.789, 9.62], [6.63, 10.057, 0.876], [1.853, 10.19, 3.56], [4.371, 4.269, 3.7], [12.611, 9.94, 9.703], [4.822, 10.765, 6.31], [9.495, 2.989, 10.651], [9.289, 11.113, 11.554], [4.642, 3.771, 11.714], [4.687, 4.38, 9.241], [7.641, 0.134, 9.424], [13.271, 10.25, 6.189], [10.795, 4.712, 13.219], [12.573, 1.156, 8.604], [4.678, 8.66, 0.04], [10.358, 6.275, 4.788], [5.663, 6.843, 5.425], [0.599, 5.537, 12.469], [9.094, 13.515, 4.43], [11.396, 12.917, 3.732], [10.872, 6.12, 9.316], [11.204, 13.228, 1.288], [8.519, 13.519, 13.314], [1.644, 2.597, 9.155], [11.617, 2.709, 3.143], [4.487, 12.351, 2.499], [8.643, 2.08, 4.051], [1.945, 11.296, 13.844], [4.58, 1.612, 1.199], [5.325, 0.818, 10.074], [13.5, 5.186, 5.61], [12.886, 1.255, 11.143], [6.164, 5.721, 12.339], [8.194, 8.834, 4.593], [0.681, 12.701, 1.583]], "S": [[9.14, 3.177, 12.889], [4.38, 7.127, 7.261], [5.809, 10.558, 2.972], [13.355, 8.74, 7.933], [6.052, 0.075, 2.106], [9.101, 10.852, 9.323], [1.885, 4.425, 0.117], [7.253, 12.019, 12.11], [0.932, 2.42, 11.305], [10.209, 13.224, 11.818], [2.839, 1.478, 2.662], [9.578, 13.697, 6.651], [12.751, 11.561, 0.839], [5.097, 7.008, 10.817], [8.3, 8.61, 1.208], [12.747, 0.824, 3.752], [3.916, 10.239, 11.138], [13.282, 6.5, 0.332], [12.146, 8.241, 11.164], [4.971, 2.335, 8.357], [0.834, 0.637, 0.194], [5.848, 4.579, 5.4], [1.291, 6.7, 5.653], [4.07, 12.11, 0.26], [0.721, 10.258, 10.792], [12.748, 12.22, 7.232], [7.696, 7.366, 6.304], [3.235, 8.385, 3.508], [6.199, 13.658, 6.107], [9.107, 5.695, 2.943], [6.266, 2.207, 11.605], [1.593, 10.562, 5.832], [5.088, 6.482, 0.336], [9.294, 12.051, 1.024], [0.066, 8.892, 3.107], [13.545, 3.11, 8.18], [8.978, 6.693, 10.435], [3.91, 11.932, 8.051], [2.393, 4.711, 9.206], [1.776, 7.343, 11.803], [13.648, 12.988, 11.163], [9.732, 2.048, 2.044], [0.643, 3.506, 4.442], [5.655, 3.47, 1.95], [10.405, 3.039, 5.094], [9.648, 4.684, 7.977], [12.388, 5.96, 3.772], [10.382, 8.53, 4.488], [1.443, 0.361, 5.984], [12.361, 3.189, 0.097]]}}, "run_times": ["melt and quench on a learned NEP in LAMMPS, and an anneal on PET-MAD-S 1.6, 6 runs (100 atoms): 1,675 to 1,736 s each on 4 vCPUs (AMD EPYC).", "r²SCAN+rVV10 relaxation in VASP, 6 runs (100 atoms): 308 to 1,098 s each on 16 vCPUs (AMD EPYC, Intel Xeon).", "r²SCAN response to a field in VASP, 3 runs (100 atoms): 1,022 to 1,835 s each on 16 vCPUs (AMD EPYC, Intel Xeon).", "r²SCAN+rVV10 force constants in VASP, 3 runs (100 atoms): 373 to 433 s each on 16 vCPUs (AMD EPYC).", "r²SCAN+rVV10 elastic constants in VASP, 6 runs (100 atoms): 859 to 1,997 s each on 16 vCPUs (AMD EPYC, Intel Xeon).", "HSE06 levels in VASP, 4 runs (100 atoms): 149 to 229 s each on 16 vCPUs (AMD EPYC).", "r²SCAN optical spectrum in VASP, 4 runs (100 atoms): 409 to 986 s each on 16 vCPUs (AMD EPYC, Intel Xeon).", "r²SCAN response to a field in VASP, with no result: 3,885 s on 16 vCPUs (Intel Xeon)."]}